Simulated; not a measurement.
{"formula": "Cu3Te2", "space_group": "P2_1/m", "property": "electric field gradients and quadrupole couplings", "method": {"name": "r²SCAN", "program": "dft", "known_error": "In our tests on 74 crystals, 83 quadrupole couplings of various elements lay typically 10% from the measured ones, and within 25% four times in five, though small ones can be far off."}, "notes": ["The gradients are for atoms at rest. Vzz is the tensor's principal value of largest size. A coupling is the size of eQVzz/h, for the isotope's tabulated quadrupole moment Q (Stone, IAEA, INDC(NDS)-0833, 2021). A site's number counts its element's sites in the structure's order.", "Spin–orbit coupling is left out, which can move the gradients at and beside Te. In our tests it moved some heavy elements' by next to nothing, and Bi's in Bi₂Se₃ by over half."], "caution": "Some of these results are doubtful; see the notes after them.", "structure": {"cell": {"a": 6.288, "b": 3.999, "c": 7.894, "beta": 90.19}, "sites": [["Cu", "2e", 0.0053, 0.25, 0.1302], ["Cu", "2e", 0.7287, 0.25, 0.3676], ["Cu", "2e", 0.994, 0.25, 0.6218], ["Te", "2e", 0.2707, 0.25, 0.879], ["Te", "2e", 0.2875, 0.25, 0.3739]], "relaxed_in": "r²SCAN", "starting_structure": "a calculated one from the Alexandria database"}, "values": {"sites": {"Cu1": {"Vzz_1e21_V_per_m2": -0.89, "asymmetry": 0.91, "Vzz_axis": "along b", "isotope": "63Cu", "quadrupole_coupling_size_MHz": 4.71, "highest_NQR_line_MHz": 2.66}, "Cu2": {"Vzz_1e21_V_per_m2": -0.62, "asymmetry": 0.34, "Vzz_axis": "at 26° to its shortest bond (to Cu)", "isotope": "63Cu", "quadrupole_coupling_size_MHz": 3.29, "highest_NQR_line_MHz": 1.68}, "Cu3": {"Vzz_1e21_V_per_m2": 0.86, "asymmetry": 0.6, "Vzz_axis": "at 80° to its shortest bond (to Cu)", "isotope": "63Cu", "quadrupole_coupling_size_MHz": 4.57, "highest_NQR_line_MHz": 2.42}, "Te1": {"Vzz_1e21_V_per_m2": -17.2, "asymmetry": 0.16}, "Te2": {"Vzz_1e21_V_per_m2": -8.07, "asymmetry": 0.8}}}, "ground_state": {"method": "r²SCAN", "program": "dft", "energy_above_hull_meV_per_atom": 24, "magnetic_order": "none"}, "notes_on_the_results": {"notes": ["At Cu3, a coarser mesh of k-points changes the gradient by 6%.", "By Löwdin's projections, Cu1's d orbitals hold 9.79 electrons, and dxy + dx²−y² − (dxz + dyz)/2 − dz² is −0.04, with z along the axis of Vzz; Cu2's d orbitals hold 9.81 electrons, and dxy + dx²−y² − (dxz + dyz)/2 − dz² is +0.01, with z along the axis of Vzz; Cu3's d orbitals hold 9.79 electrons, and dxy + dx²−y² − (dxz + dyz)/2 − dz² is +0.01, with z along the axis of Vzz. These counts move charge from anions to cations, so they compare only between sites with like neighbours, and to about 0.03 electron. A positive imbalance makes Vzz more positive, but uneven p orbitals, which aren't counted, often outweigh it.", "At Te1 and Te2, a coarser mesh of k-points may change the gradient by up to a quarter, or by 0.04 × 10²¹ V/m² where it is small.", "Where the asymmetry is near 1, Vzz's sign and axis say little.", "The remaining notes are on the crystal's structure and ground state.", "Another structure of this formula, one built by analogy with a form of Cu₃Se₂, in space group P-42_1m, lies 12 meV per atom below the crystal."]}, "run_times": {"this_property": ["r²SCAN single point with electric field gradients, 2 runs (10 atoms): 15 s (880 k-points) and 45 s (2,002 k-points) on 16 vCPUs (AMD EPYC).", "r²SCAN single point (10 atoms, 448 k-points): 24 s on 16 vCPUs (AMD EPYC).", "Together these used 22 vCPU-minutes."]}}